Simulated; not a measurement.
{"formula": "C12H30IN6NaO6", "space_group": "R-3", "property": "Bader charges", "method": {"name": "r²SCAN+rVV10, with Bader's analysis of the density", "program": "our DFT code", "known_error": "In our tests on over 100 crystals, our DFT code's and VASP's mean charges of an element differed by 0.01 e in the median, and by about 0.3 e at most, in perchlorates, where our DFT code's match a calculation with all the electrons."}, "notes": ["Sites are numbered by element in the order of the structure's list, and are given only where an element's atoms differ by 0.05 e or more.", "A Bader charge is not an oxidation state: in a salt it's usually smaller, and in an alloy it also counts how the atoms share the space.", "Our own script averages the atoms' charges, and gives any maximum of the density on a bond between two like atoms of a non-metal or metalloid to those atoms.", "The values leave out spin–orbit coupling.", "The remaining notes are on the crystal's structure and ground state.", "In a crystal of molecules, the gap in r²SCAN+rVV10 was typically 35 to 45% narrower than by G₀W₀ in our tests.", "With spin–orbit coupling a gap in r²SCAN+rVV10 is usually too narrow, so it needn't be nearer the real one than the gap without."], "structure": {"cell": {"a": 10.838, "c": 14.215}, "sites": [["Na", "3a", 0, 0, 0], ["C", "18f", 0.0266, 0.1457, 0.2431], ["C", "18f", 0.0273, 0.148, 0.7875], ["O", "18f", 0.0321, 0.1735, 0.8859], ["N", "18f", 0.0474, 0.2831, 0.2108], ["H", "18f", 0.0324, 0.5608, 0.0958], ["H", "18f", 0.0252, 0.1448, 0.3203], ["H", "18f", 0.0353, 0.2673, 0.8923], ["H", "18f", 0.0458, 0.245, 0.7506], ["H", "18f", 0.0454, 0.4431, 0.8067], ["I", "3b", 0, 0, 0.5]], "relaxed_in": "r²SCAN+rVV10", "starting_structure": "a measured one from the Crystallography Open Database"}, "values": {"mean_charges_e": {"Na": 0.9, "C": 0.44, "O": -1.22, "N": -1.12, "H": 0.28, "I": -0.71}, "charges_of_unlike_sites_e": {"C1": 0.35, "C2": 0.53, "H1": 0.38, "H2": 0.03, "H3": 0.62, "H4": 0.01, "H5": 0.39}, "mean_basin_volumes_Å3": {"Na": 8.5, "C": 6.1, "O": 16.1, "N": 14.4, "H": 4.8, "I": 52.8}}, "ground_state": {"method": "r²SCAN+rVV10", "program": "our DFT code", "energy_above_hull_meV_per_atom": 134, "magnetic_order": "none"}, "notes_on_the_results": {"notes": ["The basins leave out 4% of the cell, where the density is under 0.001 electrons per bohr³."]}, "run_times": {"this_property": ["Our DFT code, r²SCAN+rVV10 single point with Bader charges (56 atoms, 100 k-points): 20 s on 16 vCPUs (Intel Xeon)."]}}